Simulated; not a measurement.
{"formula": "La2InGa4Al3", "space_group": "P-4m2", "property": "orbital make-up of the electronic states", "method": {"name": "r²SCAN, with Löwdin's projections of the states", "program": "our DFT code", "known_error": "In our tests on 61 crystals, our DFT code and VASP agreed within 0.05 eV on a centre and 1 point on a share nine times in ten, but another choice of orbitals often changes a share by 10 to 60% of itself, and typically moves a centre by 0.1 eV, or by 0.3 for an early metal's d and 0.7 for a metal's p."}, "notes": ["Our DFT code projects the states on free atoms' orbitals, made orthogonal by Löwdin's method, and our own script averages over energy, so counts and shares are approximate.", "A shell's centre is the mean energy of the middle 80% of its filled states, over all its element's atoms, and its marks are the means around their 10% and 90% points. Its count includes its share of the bonds, so a formally empty shell has one too.", "Energies are from the Fermi level, and states are counted down to −12 eV, or −17 for La 5d, In 5s, In 5p, Ga 4s, Ga 4p and Al 3p. A shell may have gaps between its marks, so its centre is a mean and needn't be a level. Weight in a distant band can pull a mark far out, and the centre too.", "Densities of states are of both spins, and are converged to about 5%, except beside narrow peaks and in dips. Those at the Fermi level are averaged over about 0.1 eV, so beside a steep edge they take in its tail.", "The rest of the states lies in shells that aren't named, such as most elements' outer s, or in no orbital, as between the atoms. Most metals' empty p shells aren't projected on, so their neighbours' counts and shares take in part of that weight.", "The d shell of La is wide enough to take in part of the neighbours' states, so its weight in the filled states and at the Fermi level can be too high.", "The f shell of La is empty in the free atom, so its count is mixed in from other states, and its weight in the filled states and at the Fermi level depends much on the projection.", "These states are calculated without spin–orbit coupling, which would split In 5p."], "values": {"filled_shells": {"La 5d": {"electrons_per_atom": 2.1, "centre_eV": -2.83, "lower_mark_eV": -7.3, "upper_mark_eV": -0.6}, "La 4f": {"electrons_per_atom": 0.2, "centre_eV": -1.46, "lower_mark_eV": -4.6, "upper_mark_eV": -0.2}, "In 5s": {"electrons_per_atom": 1.0, "centre_eV": -6.54, "lower_mark_eV": -9.9, "upper_mark_eV": -2.0}, "In 5p": {"electrons_per_atom": 1.9, "centre_eV": -4.2, "lower_mark_eV": -8.6, "upper_mark_eV": -1.3}, "Ga 4s": {"electrons_per_atom": 1.0, "centre_eV": -7.09, "lower_mark_eV": -9.8, "upper_mark_eV": -2.6}, "Ga 4p": {"electrons_per_atom": 2.2, "centre_eV": -3.47, "lower_mark_eV": -7.5, "upper_mark_eV": -1.0}, "Al 3p": {"electrons_per_atom": 2.0, "centre_eV": -3.98, "lower_mark_eV": -8.6, "upper_mark_eV": -1.3}}, "states_at_the_fermi_level_per_eV_per_atom": 0.37, "mean_states_per_eV_per_atom_in_ranges_from_the_fermi_level": {"−1.5 to 0 eV": 0.27, "−0.3 to 0 eV": 0.28, "0 to 0.3 eV": 0.51, "0 to 1.5 eV": 0.86}, "shares_at_the_fermi_level_percent": {"La 5d": 34, "Ga 4p": 18, "Al 3p": 15, "La 4f": 8, "Ga 4s": 8, "In 5p": 4, "In 5s": 2, "the rest": 11}, "states_at_the_fermi_level_per_eV_per_atom_of_its_element": {"La 5d": 0.63, "La 4f": 0.16, "In 5s": 0.079, "In 5p": 0.14, "Ga 4s": 0.073, "Ga 4p": 0.16, "Al 3p": 0.18}}, "structure": {"cell": {"a": 4.526, "c": 10.493}, "sites": [["La", "2g", 0, 0.5, 0.2631], ["In", "1a", 0, 0, 0], ["Ga", "1c", 0.5, 0.5, 0.5], ["Ga", "1d", 0, 0, 0.5], ["Ga", "2g", 0, 0.5, 0.8576], ["Al", "1b", 0.5, 0.5, 0], ["Al", "2g", 0, 0.5, 0.6199]], "relaxed_in": "r²SCAN", "starting_structure": "a calculated one from the Alexandria database"}, "ground_state": {"method": "r²SCAN", "program": "our DFT code", "energy_above_hull_meV_per_atom": 64, "magnetic_order": "none"}, "notes_on_the_results": {"notes": ["Within 1.5 eV of the Fermi level the density of states, per eV and atom and averaged over about 0.1 eV, is highest (2.32) at the upper end of that range. Within 1.5 eV of the Fermi level it is lowest (0.22) at −0.85 eV."]}, "run_times": {"this_property": ["Our DFT code, r²SCAN single point with density of states (10 atoms, 256 k-points, 1,575-point k-mesh for the density of states): 26 s on 16 vCPUs (AMD EPYC)."]}}